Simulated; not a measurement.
{"what": "Modifying a surface, as before an etch: added F, on bare Au(100)", "coverage": "1 F atom in the cell, which is 0.7 per nm², or 1/16 for each (1×1) cell of the unreconstructed face", "series": "The coverage changes, through 1, 4, 8, 12, 16, 24 and 32 in the cell.", "method": "Plane-wave PAW DFT in our DFT code, with a smooth cutoff centred on 570 eV, a Γ-centred 3×3 mesh, a dipole correction, and Gaussian smearing of 0.2 eV, extrapolated to zero. Slabs and gases were relaxed in r²SCAN+rVV10. RPBE and rev-vdW-DF2 are single points on the r²SCAN+rVV10 structures and lattice, and of those only rev-vdW-DF2 has dispersion. The cell keeps the untreated lattice, so a modified layer can be strained. Energies have no zero-point, thermal or spin–orbit terms, and none is a barrier. Each slab's energy had a search for lower electronic states, spin-polarised ones included. Each gas is the lowest of a few shapes, in each functional's own lowest spin, which needn't be the measured ground state.", "starting_surface": "Au₈₀, over 134.5 Å². The slab was cut from the bulk crystal, with 5 atomic layers. The lowest 2 are held at the bulk's places. It lacks any reconstruction that needs a larger cell or another number of atoms, which the real clean face can have.", "search": "Basin hopping with short anneals, on the learned potentials PET-MAD-XS and PET-MAD-S (1.6), which have no spin, tried 6,037 structures, with the added atoms on the surface, in its bonds and beneath it. The lowest structures with other added elements were also tried here, first on a learned potential. The surface's own atoms could move, but none was added or lost. A structure didn't count if a molecule had come off, if two like added atoms had bonded, if one lay among the held atoms, or if it stood over 6 Å above the starting top. DFT calculated 9 of them and relaxed 2, with PET-MAD-S choosing the optimiser's steps. DFT ranked them without spin, apart from the few that had a search for lower states. The lowest in this cell needn't be the real surface's form, nor one that it can reach.", "known_errors": "This kind's check against measurements passed for structures, and missed for energies and levels. In r²SCAN+rVV10, 25 bond lengths of adatoms on metals, Si and Ge were off by a mean 1.3% (0.03 Å), and the commonest site was right in all 30 layers, though for I on Ni(100) the lowest structure was a rebuilt one, and not the measured overlayer. It overbound H, O, Cl and I on metals by a mean 12% of the bond to the free atom (0.41 eV in 14 cases, against a mark of 8%), and by 28% in the four with a halogen. On those 14, rev-vdW-DF2 erred by 12% and RPBE by 5%. They take the lowest calculated coverage, which can be below the measured one. In r²SCAN+rVV10, eight changes of a work function, ionisation energy or electron affinity were off by a mean 38% (0.51 eV, against a mark of 25%), and 11 of 12 measured signs were right. The largest error was 87% (2.6 eV), for O on diamond, where the search found a rebuilt layer that the real surface needn't have. Against nine measured enthalpies of reactions among main-group gases, the bare electronic energies were off by a mean 2% (0.16 eV) in r²SCAN+rVV10, 8% in RPBE, 5% in rev-vdW-DF2 and 2% in HSE06. Against four of tungsten's fluorides, which also lack spin–orbit coupling, r²SCAN+rVV10 overbound by a mean 7% (0.9 eV). Removal energies haven't been checked against measurements, and aren't etch rates. They can jump by several eV between coverages, with how well the hole heals. Of about 1,600 whose remaining atoms another calculation also reached, a fifth were over 10% lower with the rest in its lowest known form. RPBE's removal energies can be far below the others'. In one test each on Si, TiN and HfO₂, relaxing the slabs in RPBE at its own volume raised them by 1, 5 and 19% (up to 0.65 eV), which closed under a fifth of that difference. A second search, twice as hard and from another seed, ended over 0.05 eV a cell above or below the first in 3 of 78 plain overlayers, and in 33 of 76 rebuilt layers. Those 33 differed by a median 3% of the mean reaction energy (0.04 eV), and four by over 10%. On the same structures and one k-point, VASP differed from our DFT code by a mean 0.7% in both 173 reaction energies (0.01 eV) and 100 removal energies (0.03 eV).", "lowest_structure_in_r²SCAN+rVV10": "The added atoms lie on the surface, and break none of its back bonds.", "reaction_energies_eV (negative is downhill)": [{"reaction": "1/2 F₂(g) → F(surface)", "mean_from_the_starting_surface": {"r²SCAN+rVV10": -2.26, "RPBE": -1.61, "rev-vdW-DF2": -1.98}, "methods_on_its_sign": "they agree"}, {"reaction": "F(g) → F(surface)", "mean_from_the_starting_surface": {"r²SCAN+rVV10": -3.13, "RPBE": -2.59, "rev-vdW-DF2": -3.15}, "methods_on_its_sign": "they agree"}, {"reaction": "HF(g) → F(surface) + 1/2 H₂(g)", "mean_from_the_starting_surface": {"r²SCAN+rVV10": 0.55, "RPBE": 1.08, "rev-vdW-DF2": 0.73}, "methods_on_its_sign": "they agree"}], "taking_off_an_atom": {"about": "The energy to take one atom of the surface into the gas, alone or with ligands from within 5 Å. PET-MAD-S ranked up to 12 unlike atoms that have enough within that reach, mostly with only their own and the nearest others, and DFT relaxed what the easiest of those left behind. That had no further search, so each value is an upper bound on its reaction's energy in this cell. A lone atom was taken from a modified site. Bonds and moves are net changes, since a like atom can drop into the hole. Only these products were tried.", "from_this_surface": [{"leaves_as": "Au(g)", "its_unpaired_electrons_in_r²SCAN+rVV10": 1, "energy_eV": {"r²SCAN+rVV10": 4.29, "RPBE": 2.69, "rev-vdW-DF2": 3.79}, "methods_on_the_sign": "they agree", "bonds_cut": {"Au–Au": 7, "Au–F": 1}, "net_bonds_gained_by_the_rest": {"Au–F": 2}, "atoms_tried": 1, "largest_move_of_the_rest_Å": 1.69}, {"leaves_as": "AuF(g)", "its_unpaired_electrons_in_r²SCAN+rVV10": 0, "energy_eV": {"r²SCAN+rVV10": 4.18, "RPBE": 2.42, "rev-vdW-DF2": 3.6}, "methods_on_the_sign": "they agree", "bonds_cut": {"Au–Au": 8, "Au–F": 2}, "net_bonds_gained_by_the_rest": {"Au–Au": 1}, "its_ligands": "It had none of its 1 ligand, and took 1 from other atoms.", "atoms_tried": 3, "largest_move_of_the_rest_Å": 0.35}], "from_the_starting_surface": [{"leaves_as": "Au(g)", "its_unpaired_electrons_in_r²SCAN+rVV10": 1, "energy_eV": {"r²SCAN+rVV10": 4.23, "RPBE": 2.85, "rev-vdW-DF2": 3.81}, "methods_on_the_sign": "they agree", "bonds_cut": {"Au–Au": 8}, "atoms_tried": 1, "largest_move_of_the_rest_Å": 0.12}]}, "the_modified_layer": {"about": "All in r²SCAN+rVV10, as means over each group. For the surface's own atoms, two numbers are the values before and after the modification. Bonds are judged by distance. A back bond joins two of the starting surface's atoms, other than H and terminal groups, and counts as broken once it's 25% longer or another atom has gone into it. ICOHP (more negative for a stronger covalent bond, and not a bond energy) and the bond order ICOBI come from our DFT code's own, still provisional projection, and compare only between bonds of the same elements. Bader's charges are left out where their basins are in doubt. Löwdin's depend on the projection, and show only trends.", "added_atoms": [{"atoms": "1 F, bonded to 2 Au", "height_over_those_Å": 1.44, "Bader_charge_e": -0.65, "Löwdin_charge_e": -0.64, "F–Au": {"length_Å": 2.201, "ICOHP_eV": -1.25, "ICOBI": 0.17}}], "lowest_and_highest_added_atom_over_the_starting_top_Å": [1.5, 1.5], "mean_distance_to_the_nearest_like_added_atom_Å": {"F": 11.6}, "the_surface's_atoms": [{"atoms": "2 Au, bonded to 1 F of the added atoms", "rise_Å": 0.06, "Bader_charge_e": [-0.04, 0.18], "change_of_Löwdin_charge_e": 0.21, "back_bonds_an_atom": {"before": 8.0, "kept": 8.0}, "kept_back_bonds": {"to": "Au", "length_Å": [2.891, 2.949], "ICOHP_eV": [-0.71, -0.65], "ICOBI": [0.115, 0.108]}}], "broken_back_bonds_in_the_cell": 0}, "levels_eV": {"work_function_before_and_after": {"r²SCAN+rVV10": [5.12, 5.41], "RPBE": [4.85, 5.12], "rev-vdW-DF2": [5.31, 5.58]}, "its_change": {"r²SCAN+rVV10": 0.29, "RPBE": 0.27, "rev-vdW-DF2": 0.27}}, "other_structures": {"others_that_r²SCAN+rVV10_relaxed_to_within_0.01_to_0.2_eV_a_cell": 0, "some_with_other_sites_or_bonds (which needn't be the next lowest)": [{"r²SCAN+rVV10_energy_above_this_one_eV_a_cell": 0.76, "added_atoms": "1 F bonded to 2 Au. Broken bonds of the surface's own: 7. New ones: 3."}]}, "structure": {"about": "Relaxed in r²SCAN+rVV10, in Cartesian Å, and without its 48 deepest atoms.", "cell": [[11.597, 0.0, 0.0], [0.0, 11.597, 0.0], [0.0, 0.0, 28.0]], "added": ["F 10.15 0.00 11.68"], "others": ["Au 10.15 9.93 10.24", "Au 10.15 1.67 10.24", "Au 4.35 7.25 10.17", "Au 4.35 4.35 10.17", "Au 4.35 10.15 10.16", "Au 4.35 1.45 10.16", "Au 1.46 7.24 10.16", "Au 1.46 4.36 10.16", "Au 7.24 7.24 10.16", "Au 7.24 4.36 10.16", "Au 10.15 4.42 10.16", "Au 10.15 7.17 10.16", "Au 7.20 1.46 10.16", "Au 1.50 1.46 10.16", "Au 1.50 10.13 10.16", "Au 7.20 10.14 10.16", "Au 8.73 0.00 8.22", "Au 11.56 0.00 8.22", "Au 8.70 8.71 8.16", "Au 11.59 8.71 8.16", "Au 8.70 2.88 8.16", "Au 11.59 2.88 8.15", "Au 5.81 0.00 8.13", "Au 2.90 5.80 8.13", "Au 5.79 5.80 8.13", "Au 2.89 0.00 8.13", "Au 5.80 8.69 8.13", "Au 2.90 8.69 8.13", "Au 5.80 2.91 8.13", "Au 2.90 2.91 8.13", "Au 0.01 5.80 8.11", "Au 8.68 5.80 8.11"]}, "run_times": ["r²SCAN+rVV10 relaxation of the starting surface in our DFT code, with other functionals' single points (80 atoms): 1,830 s on 16 vCPUs (AMD EPYC).", "r²SCAN+rVV10 relaxations of a gas in our DFT code, with other functionals' single points, 6 runs (1 to 2 atoms): 29 to 1,851 s each on 8 vCPUs (AMD EPYC).", "relaxations with the treatment undone, on the learned potential PET-MAD-S (1.6): 30 s on 32 vCPUs (AMD EPYC 9755).", "r²SCAN+rVV10 relaxations of the surfaces that products leave behind, in our DFT code, with other functionals' single points, 2 runs (79 to 80 atoms): 999 to 4,157 s each on 32 vCPUs (AMD EPYC, AMD EPYC 9755).", "basin hopping on the learned potentials PET-MAD-XS and PET-MAD-S (1.6), 2 runs (81 atoms): 630 to 965 s each on 16 vCPUs (AMD EPYC).", "r²SCAN+rVV10 relaxations of a coverage's candidates in our DFT code, with other functionals' single points (81 atoms): 5,408 s on 32 vCPUs (Intel Xeon Platinum 8488C).", "relaxations with a learned potential, and not DFT (81 atoms): 1 s on one shared H100."]}